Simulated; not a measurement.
{"formula": "SrCu4P2", "space_group": "R-3m", "property": "orbital make-up of the electronic states", "method": {"name": "r²SCAN, with Löwdin's projections of the states", "program": "our DFT code", "known_error": "In our tests on 61 crystals, our DFT code and VASP agreed within 0.05 eV on a centre and 1 point on a share nine times in ten, but another choice of orbitals often changes a share by 10 to 60% of itself, and typically moves a centre by 0.1 eV, or by 0.3 for an early metal's d and 0.7 for a metal's p."}, "notes": ["Our DFT code projects the states on free atoms' orbitals, made orthogonal by Löwdin's method, and our own script averages over energy, so counts and shares are approximate.", "A shell's centre is the mean energy of the middle 80% of its filled states, over all its element's atoms, and its marks are the means around their 10% and 90% points. Its count includes its share of the bonds, so a formally empty shell has one too.", "Energies are from the Fermi level, and states are counted down to −12 eV, or −17 for P 3p. A shell may have gaps between its marks, so its centre is a mean and needn't be a level. Weight in a distant band can pull a mark far out, and the centre too.", "Densities of states are of both spins, and are converged to about 5%, except beside narrow peaks and in dips. Those at the Fermi level are averaged over about 0.1 eV, so beside a steep edge they take in its tail.", "The rest of the states lies in shells that aren't named, such as most elements' outer s, or in no orbital, as between the atoms. Most metals' empty p shells aren't projected on, so their neighbours' counts and shares take in part of that weight.", "The empty d shell of Sr is projected on for the shares, and not for the counts.", "The d shell of Sr is wide enough to take in part of the neighbours' states, so its weight at the Fermi level can be too high."], "caution": "The crystal's structure or ground state is in some doubt; see the notes after the results.", "structure": {"cell": {"a": 4.034, "c": 23.288}, "sites": [["Sr", "3a", 0, 0, 0], ["Cu", "6c", 0, 0, 0.1448], ["Cu", "6c", 0, 0, 0.4352], ["P", "6c", 0, 0, 0.245]], "relaxed_in": "r²SCAN", "starting_structure": "a calculated one, made by putting other elements into a structure from the Materials Project or the Crystallography Open Database and relaxing it with the learned potential PET-OMat"}, "values": {"filled_shells": {"Cu 3d": {"electrons_per_atom": 9.8, "centre_eV": -3.39, "lower_mark_eV": -4.9, "upper_mark_eV": -2.1}, "P 3p": {"electrons_per_atom": 4.5, "centre_eV": -4.02, "lower_mark_eV": -6.6, "upper_mark_eV": -1.0}}, "states_at_the_fermi_level_per_eV_per_atom": 0.23, "mean_states_per_eV_per_atom_in_ranges_from_the_fermi_level": {"−1.5 to 0 eV": 0.39, "−0.3 to 0 eV": 0.21, "0 to 0.3 eV": 0.19, "0 to 1.5 eV": 0.16}, "shares_at_the_fermi_level_percent": {"Sr 4d": 29, "P 3p": 26, "Cu 3d": 19, "the rest": 25}, "states_at_the_fermi_level_per_eV_per_atom_of_its_element": {"Sr 4d": 0.47, "Cu 3d": 0.075, "P 3p": 0.21}}, "ground_state": {"method": "r²SCAN", "program": "our DFT code", "energy_above_hull_meV_per_atom": 12, "magnetic_order": "none"}, "notes_on_the_results": {"notes": ["Within 1.5 eV of the Fermi level the density of states, per eV and atom and averaged over about 0.1 eV, is highest (0.96) at −1.45 eV. Within 1.5 eV of the Fermi level it is lowest (0.14) at +0.55 eV.", "The remaining notes are on the crystal's structure and ground state.", "Learned potentials relaxed some other structures of this formula and put them higher, and DFT didn't calculate them, so one may still be lower."]}, "run_times": {"this_property": ["Our DFT code, r²SCAN single point with density of states, 2 runs (7 atoms, 10×10×10 k-mesh, 19×19×19 k-mesh for the density of states): 24 s each on 16 vCPUs (AMD EPYC).", "Of these, the runs added for the analysis of the shells (methods run: r²SCAN) used 6.4 vCPU-minutes.", "Of these, the runs added for the analysis of the Fermi level (methods run: r²SCAN) used 6.4 vCPU-minutes.", "A calculation may also rest on runs that weren't added for it."]}}